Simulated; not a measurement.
{"formula": "Mg4Pd2PtAu", "space_group": "R-3m", "property": "optical response and colour of a metal", "method": {"name": "r²SCAN", "program": "dft", "known_error": "In our tests on 21 metals, its reflectance near 633 nm missed the measured one by 4 percentage points in the median, but by 19 to 28 in copper, TiN and AuAl₂, and in an earlier test by 38 in VN."}, "notes": ["The spectrum is that of independent particles, without local fields or spin–orbit coupling. The free electrons' damping isn't calculated, but taken as 0.1 eV. The transitions between bands are smeared by 0.1 eV, and their lifetimes, which would smooth peaks and dips, are left out.", "A reflectance is a flat surface's at normal incidence, and the colour is that of its mirror reflection in daylight. They and ε are means over polarisations. The film is free-standing and has that mean ε, and the sunlight is AM1.5G. The sphere is far smaller than the wavelength, and a value for a range is a mean over photon energy. The dip is the lowest clear local minimum from 390 to 750 nm, and its place is only rough.", "The lowest plasmon is taken as the first energy at which ε₁ rises through zero with an ε₂ under 2, or under 5 if that zero is sharp. The strongest peak of energy loss can lie far higher. Over 8 eV ε₁ often grazes zero, so the plasmon can be many eV wide, and another zero could have counted. Its energy hasn't been tested against measurement."], "values": {"unscreened_plasma_energy_of_free_electrons_eV": 7.43, "polarisation_of_plasmon_and_onset": "none, as they are those of the mean ε", "lowest_plasmon_eV": 14.52, "interband_onset_eV": null, "reflectance_percent": {"450 nm": 62, "550 nm": 62, "633 nm": 75, "650 nm": 77}, "permittivity_at_633_nm": {"ε1": -11, "ε2": 7.3}, "dip_in_reflectance": {"wavelength_nm": 500, "reflectance_percent": 55}, "interband_ε2": {"0.5 eV": 97, "0.75 eV": 34, "1 eV": 12, "1.25 eV": 6.3, "1.5 eV": 4.6, "2 eV": 6.6, "3 eV": 6.8, "5 eV": 3.3}, "plasmonic_quality_−ε1/ε2_at_633_nm": 1.5, "colour_CIELAB": {"L*": 84, "a*": 9, "b*": 3, "C*": 9}, "sunlight_absorbed_by_an_opaque_piece_percent": 21, "daylight_through_a_10_nm_film_percent": 42, "width_of_hyperbolic_range_eV": 0.0, "absorption_of_a_small_sphere_in_water_um2_per_um3": {"400 to 700 nm": 26, "700 to 1350 nm": 1.8}, "mean_interband_ε2_from_800_to_2500_nm": 23}, "structure": {"cell": {"a": 4.496, "c": 22.024}, "sites": [["Mg", "6c", 0, 0, 0.1229], ["Mg", "6c", 0, 0, 0.3729], ["Pd", "6c", 0, 0, 0.2497], ["Pt", "3a", 0, 0, 0], ["Au", "3b", 0, 0, 0.5]], "relaxed_in": "r²SCAN", "starting_structure": "a calculated one from the Alexandria database"}, "ground_state": {"method": "r²SCAN", "program": "dft", "energy_above_hull_meV_per_atom": 9, "magnetic_order": "none"}, "notes_on_the_results": {"notes": ["The mean ε₁ first rises through zero at 6.89 eV, but with an ε₂ of 2.3 that is too damped to count as a plasmon. With such a loss a zero counts only if its width is under a fifth of its energy, and this one's width is 3.53 eV. The lowest zero that is sharp, or has little loss, is the plasmon at 14.52 eV.", "Up to 8 eV, the mean ε₂ of the transitions between bands has a local peak of 10 at 2.6 eV. It is already over 1 at 0.3 eV, the lowest energy that is looked at, so no onset is given. A clear window, in which it stays under 1 just above the plasmon, is looked for only where the plasmon lies under 5 eV.", "Between 0.5 and 5 eV, a small sphere of it in water absorbs with its most prominent peak at 4.84 eV, where its cross-section for each volume is 123 μm² per μm³ and ε is −2.0 + 3.5i. The sphere's plasmon needs ε₁ near −3.5 and a small ε₂.", "From 6.83 eV to 6.91 eV, ε₁ is negative for one polarisation and positive for another. But to count as hyperbolic it has to be larger in size than ε₂ in both, and no such range is 0.05 eV wide. Within that stretch it comes nearest at 6.88 eV, where ε is −0.05 + 2.3i across c and 0.05 + 2.4i along c."]}, "run_times": {"this_property": ["r²SCAN single point with independent-particle optics (8 atoms, 500 k-points, 113 bands, k·p interpolation between the k-points): 85 s on 4 vCPUs (AMD EPYC)."]}}